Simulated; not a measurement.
{"formula": "MgNi10P3", "space_group": "Fm-3m", "property": "optical response and colour of a metal", "method": {"name": "r²SCAN", "program": "dft", "known_error": "In our tests on 21 metals, its reflectance near 633 nm missed the measured one by 4 percentage points in the median, but by 19 to 28 in copper, TiN and AuAl₂, and in an earlier test by 38 in VN."}, "notes": ["The spectrum is that of independent particles, without local fields or spin–orbit coupling. The free electrons' damping isn't calculated, but taken as 0.1 eV. The transitions between bands are smeared by 0.1 eV, and their lifetimes, which would smooth peaks and dips, are left out.", "A reflectance is a flat surface's at normal incidence, and the colour is that of its mirror reflection in daylight. They and ε are means over polarisations. The film is free-standing and has that mean ε, and the sunlight is AM1.5G. The sphere is far smaller than the wavelength, and a value for a range is a mean over photon energy.", "The lowest plasmon is taken as the first energy at which ε₁ rises through zero with an ε₂ under 2, or under 5 if that zero is sharp. The strongest peak of energy loss can lie far higher. Over 8 eV ε₁ often grazes zero, so the plasmon can be many eV wide, and another zero could have counted. Its energy hasn't been tested against measurement."], "structure": {"cell": {"a": 10.959}, "sites": [["Mg", "8c", 0.25, 0.25, 0.25], ["Ni", "32f", 0.3843, 0.3843, 0.3843], ["Ni", "48h", 0, 0.1747, 0.1747], ["P", "24e", 0.2625, 0, 0]], "relaxed_in": "r²SCAN", "starting_structure": "a calculated one from the Alexandria database"}, "values": {"unscreened_plasma_energy_of_free_electrons_eV": 2.31, "lowest_plasmon_eV": 20.17, "interband_onset_eV": null, "reflectance_percent": {"450 nm": 47, "550 nm": 50, "633 nm": 60, "650 nm": 60}, "permittivity_at_633_nm": {"ε1": -6.2, "ε2": 18}, "interband_ε2": {"0.5 eV": 48, "0.75 eV": 50, "1 eV": 45, "1.25 eV": 39, "1.5 eV": 29, "2 eV": 16, "3 eV": 12, "5 eV": 6.0}, "plasmonic_quality_−ε1/ε2_at_633_nm": 0.35, "colour_CIELAB": {"L*": 77, "a*": 6, "b*": 3, "C*": 7}, "sunlight_absorbed_by_an_opaque_piece_percent": 42, "daylight_through_a_10_nm_film_percent": 31, "absorption_of_a_small_sphere_in_water_um2_per_um3": {"400 to 700 nm": 18, "700 to 1350 nm": 4.4}, "mean_interband_ε2_from_800_to_2500_nm": 43}, "ground_state": {"method": "r²SCAN", "program": "dft", "energy_above_hull_meV_per_atom": 39, "magnetic_order": "none"}, "notes_on_the_results": {"notes": ["The mean ε₁ first rises through zero at 0.33 eV, but with an ε₂ of 66 that is too damped to count as a plasmon. The lowest zero that is sharp, or has little loss, is the plasmon at 20.17 eV.", "The mean ε₂ of the transitions between bands is already over 1 at 0.3 eV, the lowest energy that is looked at, so no onset is given. A clear window, in which it stays under 1 just above the plasmon, is looked for only where the plasmon lies under 5 eV.", "The absorption of a small sphere of it in water has no strong, clear peak between 0.5 and 5 eV, but rises to 75 μm² per μm³ by 5 eV. The sphere's plasmon needs ε₁ near −3.5 and a small ε₂."]}, "run_times": {"this_property": ["r²SCAN single point with independent-particle optics (28 atoms, 6×6×6 k-mesh, 412 bands, k·p interpolation between the k-points): 2.2 min on 4 vCPUs (AMD EPYC)."]}}